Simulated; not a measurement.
{"formula": "Hf3Zr2Co2", "space_group": "C2/m", "property": "relaxed structure and formation energy", "method": {"name": "r²SCAN", "program": "dft", "known_error": "On magnetic metals in our tests, it missed measured formation enthalpies by 0.08 eV per atom and volumes by 2% on average. Its competing phases and elements may have used any of our builds. Put on one zero, their energies agreed within 0.13 meV per atom in nine of ten, but about one magnetic run in fifty ended in another state."}, "notes": ["A learned potential took the relaxation's first steps, and DFT finished it. No distortion of lower symmetry was looked for, except any that an order of spins or orbitals brings, so the crystal may be unstable against one.", "The values with spin–orbit coupling rest on a further run, with no atom moved and the spins started along c. All the others leave it out.", "The hull is built from a list of measured and predicted phases of these elements, in the same method. Most of those were relaxed by a learned potential and then loosely by DFT, which in a few left the potential's cell as it was.", "In our tests the cohesive energies of 22 transition metals missed by 0.4 eV per atom on average, and a compound carries its elements' errors in proportion.", "The states at the Fermi level are averaged over about 0.1 eV.", "A label such as Hf1 counts that element's sites, in the structure's order.", "The formation energy is relative to hcp Hf, ω-Zr (lower in r²SCAN than its usual form) and ferromagnetic fcc Co (lower in r²SCAN than its usual form).", "Our list of phases has no other structure of this formula, so none was compared.", "r²SCAN puts the magnetic metals Cr, Fe and Co too low in energy beside many of their compounds, so one that has been made can seem unstable, most of all where that element is among its competing phases. In our tests, the formation energies of CoSb, Co₂P, Zr₂Co, HfCo₂, FeGe, FeSi and Cr₃Si lay about 0.1 to 0.2 eV per atom above measured ones, but those of Pt's alloys with Cr or Fe (CrPt₃, FePt, FePt₃ and Fe₃Pt) lay about as far below.", "r²SCAN can give a metal moments that are too large, or that the real one lacks, and can choose the wrong order."], "caution": "Some of these results are doubtful; see the notes after them.", "values": {"formation_energy_eV_per_atom": -0.18, "energy_above_hull_meV_per_atom": 69, "cohesive_energy_eV_per_atom": 5.88, "band_gap_eV": 0.0, "states_at_fermi_level_per_eV_per_atom": 0.84, "unenhanced_sommerfeld_coefficient_mJ_per_K2_per_mol_of_atoms": 1.97, "density_g_per_cm3": 10.4, "volume_Å3_per_atom": 19.07, "magnetic_order": "ferromagnetic", "kind_of_order_is_decided_in_this_method": false, "net_moment_μB_per_formula_unit": 1.53, "formation_energy_with_spin_orbit_eV_per_atom": -0.187, "band_gap_with_spin_orbit_eV": 0.0, "states_at_fermi_level_with_spin_orbit_per_eV_per_atom": 0.86, "dimensions_of_bonding": 3, "is_polar": false, "nearest_neighbours_Å": {"Hf–Co": 2.56, "Zr–Co": 2.66}, "neighbours": {"Hf1": "4 Co at 2.61 Å, 6 Zr (4 at 3.20 and 2 at 3.44 Å) and 4 Hf (2 at 3.23 and 2 at 3.27 Å)", "Hf2": "3 Co (2 at 2.56 and 1 at 2.75 Å), 6 Hf at 3.12 to 3.27 Å and 4 Zr (2 at 3.30 and 2 at 3.34 Å)", "Zr": "2 Co at 2.66 Å (75° apart), 7 Hf at 3.20 to 3.44 Å and 4 Zr (2 at 3.23 and 2 at 3.29 Å) [2 more Co at 3.40 to 3.48 Å]", "Co": "5 Hf (2 at 2.56, 2 at 2.61 and 1 at 2.75 Å) and 2 Zr at 2.66 Å"}, "shortest_distances_of_other_pairs_Å": {"Co–Co": 3.23}, "lowest_mixture_of_other_formulas": [{"formula": "HfCo", "space_group": "Pm-3m", "share_of_atoms": 0.571, "formation_energy_eV_per_atom": -0.412, "structure_is_from": "the Materials Project"}, {"formula": "HfZr2", "space_group": "P6/mmm", "share_of_atoms": 0.429, "formation_energy_eV_per_atom": -0.03, "structure_is_from": "OQMD"}], "energy_above_that_mixture_meV_per_atom": 69}, "structure": {"cell": {"a": 11.074, "b": 3.234, "c": 8.203, "beta": 114.64}, "sites": [["Hf", "2a", 0, 0, 0], ["Hf", "4i", 0.1154, 0, 0.4382], ["Zr", "4i", 0.3412, 0, 0.1851], ["Co", "4i", 0.3313, 0, 0.7654]], "relaxed_in": "r²SCAN", "before_relaxation": {"source": "a calculated one from the Alexandria database", "space_group": "C2/m", "cell": {"a": 11.042, "b": 3.272, "c": 8.107, "beta": 113.96}, "sites": [["Hf", "2a", 0, 0, 0], ["Hf", "4i", 0.1166, 0, 0.4376], ["Zr", "4i", 0.3418, 0, 0.1881], ["Co", "4i", 0.3349, 0, 0.7684]]}}, "notes_on_the_results": {"notes": ["The relaxed crystal is itself among the listed phases, one from Alexandria.", "The magnetic order is undecided, since the lowest states are too close to rank with confidence."]}, "run_times": {"relaxation_and_ground_state": ["The learned potential PET-OMat, first guess at the structure, which DFT may not use (7 atoms): 12 s on 4 vCPUs (Intel Xeon).", "r²SCAN single point, 20 runs: from 11 s (7 atoms, 80 k-points, spin-polarised) to 11 min (14 atoms, 512 k-points, spin-polarised) on 4 vCPUs, summing to 52 min.", "r²SCAN single point, 4 runs (spin-polarised): from 38 s (14 atoms, 144 k-points, light settings) to 4.5 min (28 atoms, 256 k-points) on 16 vCPUs, summing to 9.6 min.", "r²SCAN single point (28 atoms, 84 k-points, spin-polarised, light settings): 11 s on one H100 GPU.", "r²SCAN relaxation, 6 runs (spin-polarised): from 34 s (7 atoms, 288 k-points, 6 steps) to 3.8 min (28 atoms, 80 k-points, 6 steps) on 16 vCPUs, summing to 16 min.", "r²SCAN relaxation (7 atoms, 288 k-points, 5 steps): 37 s on 4 vCPUs (AMD EPYC).", "r²SCAN single point (14 atoms, 144 k-points, spin-polarised, light settings): 13 min on 4 vCPUs (Intel Xeon 6975P-C).", "r²SCAN single point with band energies (7 atoms, 1,024 k-points, bands at 463 k-points, spin-polarised): 4.6 min on 4 vCPUs (Intel Xeon Platinum 8488C).", "r²SCAN single point with density of states (7 atoms, 144 k-points, 1,152-point k-mesh for the density of states, spin-polarised): 64 s on 4 vCPUs (Intel Xeon Platinum 8375C).", "r²SCAN+SOC single point with density of states (7 atoms, 144 k-points, 1,152-point k-mesh for the density of states): 6 s on one H100 GPU.", "Together these used 12 vCPU-hours and 17 s of an H100."]}}